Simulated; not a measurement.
{"formula": "ZrTiZn", "space_group": "P4/nmm", "property": "relaxed structure and formation energy", "method": {"name": "r²SCAN", "program": "dft", "known_error": "On alloys and other crystals with few anions or none in our tests, it missed measured formation enthalpies by 0.05 eV per atom and volumes by 1.5% on average. Its competing phases and elements may have used any of our builds. Put on one zero, their energies agreed within 0.13 meV per atom in nine of ten, but about one magnetic run in fifty ended in another state."}, "notes": ["A learned potential took the relaxation's first steps, and DFT finished it. No distortion of lower symmetry was looked for, except any that an order of spins or orbitals brings, so the crystal may be unstable against one.", "The hull is built from a list of measured and predicted phases of these elements, in the same method. Most of those were relaxed by a learned potential and then loosely by DFT, which in a few left the potential's cell as it was.", "In our tests the cohesive energies of 22 transition metals missed by 0.4 eV per atom on average, and a compound carries its elements' errors in proportion.", "The states at the Fermi level are averaged over about 0.1 eV.", "The formation energy is relative to ω-Zr (lower in r²SCAN than its usual form), ω-Ti (lower in r²SCAN than its usual form) and hcp Zn.", "Our list of phases has no other structure of this formula, so none was compared."], "structure": {"origin_choice": 2, "cell": {"a": 3.017, "c": 11.935}, "sites": [["Zr", "2c", 0.25, 0.25, 0.2355], ["Ti", "2c", 0.25, 0.25, 0.581], ["Zn", "2c", 0.25, 0.25, 0.937]], "relaxed_in": "r²SCAN", "before_relaxation": {"source": "a calculated one from the Alexandria database", "space_group": "P4/nmm", "origin_choice": 2, "cell": {"a": 3.033, "c": 11.974}, "sites": [["Zr", "2c", 0.25, 0.25, 0.2383], ["Ti", "2c", 0.25, 0.25, 0.58], ["Zn", "2c", 0.25, 0.25, 0.9348]]}}, "values": {"formation_energy_eV_per_atom": -0.09, "energy_above_hull_meV_per_atom": 125, "cohesive_energy_eV_per_atom": 4.04, "band_gap_eV": 0.0, "states_at_fermi_level_per_eV_per_atom": 0.9, "unenhanced_sommerfeld_coefficient_mJ_per_K2_per_mol_of_atoms": 2.13, "density_g_per_cm3": 6.25, "volume_Å3_per_atom": 18.1, "magnetic_order": "none", "dimensions_of_bonding": 3, "is_polar": false, "nearest_neighbours_Å": {"Zn–Zn": 2.61, "Ti–Ti": 2.88, "Zr–Zn": 2.96}, "neighbours": {"Zr": "4 Zn at 2.96 Å, 4 Zr at 3.02 Å and 4 Ti at 3.06 Å [cuboctahedron]", "Ti": "8 Ti (4 at 2.88 and 4 at 3.02 Å) and 4 Zr at 3.06 Å [cuboctahedron]", "Zn": "8 Zn (4 at 2.61 and 4 at 3.02 Å) and 4 Zr at 2.96 Å [cuboctahedron]"}, "lowest_mixture_of_other_formulas": [{"formula": "ZrZn", "space_group": "Pm-3m", "share_of_atoms": 0.667, "formation_energy_eV_per_atom": -0.322, "structure_is_from": "the Materials Project"}, {"formula": "Ti", "share_of_atoms": 0.333}], "energy_above_that_mixture_meV_per_atom": 125}, "notes_on_the_results": {"notes": ["No lower state came from starting with parallel or opposed spins."]}, "run_times": {"relaxation_and_ground_state": ["The learned potential PET-MAD, first guess at the structure, which DFT may not use (6 atoms): 11 s on 4 vCPUs (AMD EPYC).", "r²SCAN single point, 14 runs: from 11 s (6 atoms, 288 k-points, spin-polarised, light settings) to 47 s (12 atoms, 144 k-points, spin-polarised, light settings) on 4 vCPUs (Intel Xeon), summing to 5.3 min.", "r²SCAN single point (12 atoms, 144 k-points, spin-polarised, light settings): 6 s on 16 vCPUs (AMD EPYC).", "r²SCAN relaxation (6 atoms, 324 k-points, 6 steps): 20 s on 4 vCPUs (Intel Xeon).", "r²SCAN single point with band energies (6 atoms, 392 k-points, bands at 207 k-points): 28 s on 4 vCPUs (Intel Xeon).", "Together these used 27 vCPU-minutes."]}}